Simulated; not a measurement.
{"formula": "VNi12Ge3", "space_group": "P4/mmm", "property": "optical response and colour of a metal", "method": {"name": "r²SCAN", "program": "dft", "known_error": "In our tests on 21 metals, its reflectance near 633 nm missed the measured one by 4 percentage points in the median, but by 19 to 28 in copper, TiN and AuAl₂, and in an earlier test by 38 in VN."}, "notes": ["The spectrum is that of independent particles, without local fields or spin–orbit coupling. The free electrons' damping isn't calculated, but taken as 0.1 eV. The transitions between bands are smeared by 0.1 eV, and their lifetimes, which would smooth peaks and dips, are left out.", "A reflectance is a flat surface's at normal incidence, and the colour is that of its mirror reflection in daylight. They and ε are means over polarisations. The film is free-standing and has that mean ε, and the sunlight is AM1.5G. The sphere is far smaller than the wavelength, and a value for a range is a mean over photon energy.", "The lowest plasmon is taken as the first energy at which ε₁ rises through zero with an ε₂ under 2, or under 5 if that zero is sharp. The strongest peak of energy loss can lie far higher. Over 8 eV ε₁ often grazes zero, so the plasmon can be many eV wide, and another zero could have counted. Its energy hasn't been tested against measurement."], "values": {"unscreened_plasma_energy_of_free_electrons_eV": 1.98, "least_unscreened_plasma_energy_over_polarisations_eV": 1.33, "polarisation_of_plasmon_and_onset": "across c", "lowest_plasmon_eV": 17.68, "interband_onset_eV": null, "reflectance_percent": {"450 nm": 61, "550 nm": 68, "633 nm": 69, "650 nm": 70}, "permittivity_at_633_nm": {"ε1": -14, "ε2": 31}, "interband_ε2": {"0.5 eV": 43, "0.75 eV": 58, "1 eV": 63, "1.25 eV": 67, "1.5 eV": 57, "2 eV": 30, "3 eV": 13, "5 eV": 7.8}, "plasmonic_quality_−ε1/ε2_at_633_nm": 0.44, "colour_CIELAB": {"L*": 86, "a*": -1, "b*": 6, "C*": 6}, "sunlight_absorbed_by_an_opaque_piece_percent": 34, "daylight_through_a_10_nm_film_percent": 16, "width_of_hyperbolic_range_eV": 0.0, "absorption_of_a_small_sphere_in_water_um2_per_um3": {"400 to 700 nm": 13, "700 to 1350 nm": 2.3}, "mean_interband_ε2_from_800_to_2500_nm": 60}, "structure": {"cell": {"a": 3.53, "c": 14.098}, "sites": [["V", "1a", 0, 0, 0], ["Ni", "1c", 0.5, 0.5, 0], ["Ni", "1d", 0.5, 0.5, 0.5], ["Ni", "2h", 0.5, 0.5, 0.2482], ["Ni", "4i", 0, 0.5, 0.1217], ["Ni", "4i", 0, 0.5, 0.3743], ["Ge", "1b", 0, 0, 0.5], ["Ge", "2g", 0, 0, 0.2513]], "relaxed_in": "r²SCAN", "starting_structure": "a calculated one from the Alexandria database"}, "ground_state": {"method": "r²SCAN", "program": "dft", "energy_above_hull_meV_per_atom": 1, "magnetic_order": "none"}, "notes_on_the_results": {"notes": ["The free electrons' plasma energy is 1.98 eV (2.2 across c and 1.3 along c). The plasmon is given for light polarised across c, where the crystal conducts best. That polarisation's ε₁ first rises through zero at 0.24 eV, but with an ε₂ of 67 that is too damped to count as a plasmon. The lowest zero that is sharp, or has little loss, is the plasmon at 17.68 eV.", "Up to 8 eV, the mean ε₂ of the transitions between bands has a local peak of 67 at 1.2 eV. For light polarised across c, the ε₂ of the transitions between bands is already over 1 at 0.3 eV, the lowest energy that is looked at, so no onset is given. A clear window, in which it stays under 1 just above the plasmon, is looked for only where the plasmon lies under 5 eV.", "At 633 nm, depending on the polarisation, it reflects 71% across c and 66% along c, a contrast of 5 points.", "The absorption of a small sphere of it in water has no strong, clear peak between 0.5 and 5 eV, but rises to 61 μm² per μm³ by 5 eV. The sphere's plasmon needs ε₁ near −3.5 and a small ε₂.", "From 5.75 eV to 6.06 eV, ε₁ is negative for one polarisation and positive for another, and that is the widest of several such stretches. But to count as hyperbolic it has to be larger in size than ε₂ in both, and no such range is 0.05 eV wide. Within that stretch it comes nearest at 5.96 eV, where ε is 0.28 + 7.8i across c and −1.5 + 8.2i along c."]}, "run_times": {"this_property": ["r²SCAN single point with independent-particle optics (16 atoms, 324 k-points, 162-point k-mesh for the optics, 262 bands, k·p interpolation between the k-points): 3.5 min on 4 vCPUs (Intel Xeon)."]}}